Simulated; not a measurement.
{"formula": "WMnFe", "space_group": "Imma", "property": "relaxed structure and formation energy", "method": {"name": "r²SCAN", "program": "dft", "known_error": "On magnetic metals in our tests, it missed measured formation enthalpies by 0.08 eV per atom and volumes by 2% on average. Its competing phases and elements may have used any of our builds. Put on one zero, their energies agreed within 0.13 meV per atom in nine of ten, but about one magnetic run in fifty ended in another state."}, "notes": ["A learned potential took the relaxation's first steps, and DFT finished it. No distortion of lower symmetry was looked for, except any that an order of spins or orbitals brings, so the crystal may be unstable against one.", "The values with spin–orbit coupling rest on a further run, with no atom moved and the spins started along c. All the others leave it out.", "The hull is built from a list of measured and predicted phases of these elements, in the same method. Most of those were relaxed by a learned potential and then loosely by DFT, which in a few left the potential's cell as it was.", "In our tests the cohesive energies of 22 transition metals missed by 0.4 eV per atom on average, and a compound carries its elements' errors in proportion.", "The states at the Fermi level are averaged over about 0.1 eV.", "The formation energy is relative to bcc W, antiferromagnetic δ-Mn (lower in r²SCAN than its usual form) and ferromagnetic bcc Fe.", "Our list of phases has no other structure of this formula, so none was compared.", "r²SCAN puts the magnetic metals Cr, Fe and Co too low in energy beside many of their compounds, so one that has been made can seem unstable, most of all where that element is among its competing phases. In our tests, the formation energies of CoSb, Co₂P, Zr₂Co, HfCo₂, FeGe, FeSi and Cr₃Si lay about 0.1 to 0.2 eV per atom above measured ones, but those of Pt's alloys with Cr or Fe (CrPt₃, FePt, FePt₃ and Fe₃Pt) lay about as far below.", "A non-collinear magnetic order, of which none was calculated, may be lower.", "r²SCAN can give a metal moments that are too large, or that the real one lacks, and can choose the wrong order."], "caution": "Some of these results are doubtful; see the notes after them.", "values": {"formation_energy_eV_per_atom": 0.142, "energy_above_hull_meV_per_atom": 142, "cohesive_energy_eV_per_atom": 5.15, "band_gap_eV": 0.0, "states_at_fermi_level_per_eV_per_atom": 0.87, "unenhanced_sommerfeld_coefficient_mJ_per_K2_per_mol_of_atoms": 2.06, "density_g_per_cm3": 12.75, "volume_Å3_per_atom": 12.79, "magnetic_order": "antiferromagnetic", "kind_of_order_is_decided_in_this_method": true, "net_moment_μB_per_formula_unit": 0.0, "formation_energy_with_spin_orbit_eV_per_atom": 0.147, "band_gap_with_spin_orbit_eV": 0.0, "states_at_fermi_level_with_spin_orbit_per_eV_per_atom": 0.85, "dimensions_of_bonding": 3, "is_polar": false, "nearest_neighbours_Å": {"Fe–Fe": 2.36, "Mn–Fe": 2.39, "W–Mn": 2.78}, "neighbours": {"W": "6 Mn (4 at 2.78 and 2 at 2.80 Å), 6 Fe at 2.80 Å and 4 W (2 at 2.90 and 2 at 2.94 Å)", "Mn": "4 Fe at 2.39 Å, 2 Mn at 2.40 Å and 6 W (4 at 2.78 and 2 at 2.80 Å) [icosahedron]", "Fe": "2 Fe at 2.36 Å, 4 Mn at 2.39 Å and 6 W at 2.80 Å [icosahedron]"}, "lowest_mixture_of_other_formulas": [{"formula": "Fe", "share_of_atoms": 0.333}, {"formula": "Mn", "share_of_atoms": 0.333}, {"formula": "W", "share_of_atoms": 0.333}], "energy_above_that_mixture_meV_per_atom": 142}, "structure": {"cell": {"a": 4.798, "b": 4.728, "c": 6.767}, "sites": [["W", "4e", 0, 0.25, 0.6244], ["Mn", "4c", 0.25, 0.25, 0.25], ["Fe", "4a", 0, 0, 0]], "relaxed_in": "r²SCAN", "before_relaxation": {"source": "a calculated one from the Alexandria database", "space_group": "Imma", "cell": {"a": 4.675, "b": 4.731, "c": 6.694}, "sites": [["W", "4e", 0, 0.25, 0.6258], ["Mn", "4c", 0.25, 0.25, 0.25], ["Fe", "4a", 0, 0, 0]]}}, "notes_on_the_results": {"notes": ["In its magnetic order, a distortion strains the crystal by up to 0.4% and shifts atoms by up to 0.06 Å, which is averaged out in the structure that is given."]}, "run_times": {"relaxation_and_ground_state": ["The learned potential PET-OMat, first guess at the structure, which DFT may not use (6 atoms): 14 s on 4 vCPUs (AMD EPYC).", "r²SCAN single point, 17 runs: from 7 s (6 atoms, 432 k-points, light settings) to 60 s (12 atoms, 216 k-points, spin-polarised, light settings) on 4 vCPUs, summing to 8.3 min.", "r²SCAN single point, 8 runs (spin-polarised): from 7 s (6 atoms, 432 k-points, light settings) to 38 s (12 atoms, 576 k-points) on 16 vCPUs, summing to 2.1 min.", "r²SCAN relaxation, 5 runs (spin-polarised): from 10 s (6 atoms, 8×8×8 k-mesh, 7 steps) to 39 s (12 atoms, 256 k-points, 7 steps) on 16 vCPUs (AMD EPYC), summing to 2.1 min.", "r²SCAN single point with band energies (12 atoms, 576 k-points, bands at 392 k-points, spin-polarised): 2.0 min on 16 vCPUs (AMD EPYC).", "r²SCAN single point with density of states (12 atoms, 108 k-points, 864-point k-mesh for the density of states, spin-polarised): 30 s on 16 vCPUs (AMD EPYC).", "r²SCAN+SOC single point with density of states (12 atoms, 108 k-points, 864-point k-mesh for the density of states): 2.0 min on 16 vCPUs (AMD EPYC).", "Together these used 2.9 vCPU-hours."]}}